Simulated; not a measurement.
{"formula": "HgCdTe2", "space_group": "P-4m2", "property": "point defect", "of": {"defect": "Te vacancy"}, "method": {"name": "HSE06 supercell at one k-point, with the atoms held where r²SCAN+rVV10 left them after a search in PBEsol, and corrected for its size", "program": "VASP 6.6.1, with our DFT code for the band gap and the permittivities, and pydefect 0.10.1 for the correction", "known_error": "Seven anion vacancies' levels were 0.5 eV from measured ones on average."}, "notes": ["The remaining notes are on the crystal's structure and ground state.", "The ground state's two gaps alone don't show whether spin–orbit coupling has inverted the bands.", "With spin–orbit coupling a gap in r²SCAN+rVV10 is usually too narrow, unless the bands are inverted, so it needn't be nearer the real one than the gap without."], "caution": "Some of these results are doubtful; see the notes after them.", "values": {"host_band_gap_eV": 0.72, "stable_charges": [2, 0], "further_charges_may_be_stable": true, "transition_levels": [{"charges": "+2/0", "above_valence_band_eV": 0.65, "below_conduction_band_eV": 0.07}]}, "structure": {"cell": {"a": 4.615, "c": 6.511}, "sites": [["Hg", "1a", 0, 0, 0], ["Cd", "1c", 0.5, 0.5, 0.5], ["Te", "2g", 0, 0.5, 0.2511]], "relaxed_in": "r²SCAN+rVV10", "starting_structure": "an ordered model of a disordered alloy, made by putting other elements into a structure from the Materials Project or the Crystallography Open Database and relaxing it with the learned potential PET-OMat"}, "ground_state": {"method": "r²SCAN+rVV10", "program": "our DFT code", "energy_above_hull_meV_per_atom": 5, "magnetic_order": "none"}, "notes_on_the_results": {"notes": ["Charges from +2 to 0 were calculated, in a supercell of 48 atoms whose images lie 12.2 Å apart. There, at one mean-value k-point, away from Γ, VASP relaxed eight defect structures with PBEsol, and then, with r²SCAN+rVV10, the best at each charge that the defect held. A relaxation stops, often at its first step in the second functional, once it is predicted to gain under 4 meV more in the first or 8 meV in the second, and that gain is counted. One that runs out of steps may have up to 50 meV left. The size correction (after Kumagai and Oba) uses a static permittivity of 15.3 to 17.5 by axis. Across a direct gap of only 0.34 eV that permittivity may be too large, and so the correction too small.", "VASP then ran HSE06 on two of the defect's structures and on the perfect cell, with the atoms held. Those are the states that were stable in r²SCAN or might become so, and the hybrid hasn't tested any other charge. The valence-band top is the perfect cell's highest level, moved by r²SCAN's step from its k-point to the true top, and the gap of 0.7 eV is HSE06's by our DFT code. These values leave out spin–orbit coupling, which narrows the ground state's gap by 0.24 eV.", "As the Fermi level rises through the gap, the defect's charge goes from +2 to 0. (+2/0) lies 0.65 eV above the valence-band top and 0.07 eV below the conduction-band bottom. It takes more than one electron at once, but there the charge +1 lies 0.05 eV higher by a hydrogen-like estimate, so near that a negative U isn't shown. No negative state was found to be stable in the gap.", "Counting from the valence-band top, the study from r²SCAN+rVV10's energies, in the same gap, has (+2/0) at 0.34 eV.", "At a charge of +2, its 2 nearest Cd (at first 2.82 Å away) move about 0.65 Å outwards, and its 2 nearest Hg (at first 2.83 Å away) move about 0.7 Å outwards. At a charge of 0, one Hg atom nearby moves 2.5 Å, into the empty site, and then has 2 Cd at 3.13 to 3.37 Å and 1 Hg at 3.38 Å.", "No run was made at a negative charge, since the search stops where PBEsol shows no level of the defect's own for more electrons, so such a state isn't ruled out.", "At a charge of 0 it has in effect become Hg on Te's site beside a vacancy of Hg. No barrier to that change was calculated, so a plain vacancy may persist, with other levels. Only the nearest neighbours are listed, so longer bonds may be left out.", "Another form of this crystal is 1 meV per atom lower, so this one may be unstable to a distortion that this supercell can't hold.", "The remaining notes are on the crystal's structure and ground state.", "In r²SCAN+rVV10, a gap as narrow as this crystal's is often half the real one, or less."]}, "run_times": {"this_property": ["Our DFT code, r²SCAN single point, 2 runs (4 atoms): 6 s (64 k-points) and 9 s (256 k-points) on 4 vCPUs (AMD EPYC).", "Our DFT code, r²SCAN single point with band energies, 4 runs (4 atoms): from 7 s (150 k-points, bands at 3 k-points) to 12 s (150 k-points, bands at 90 k-points) on 4 vCPUs (AMD EPYC), summing to 34 s.", "Our DFT code, HSE06 single point (4 atoms, 108 k-points): 16 s on 16 vCPUs (AMD EPYC).", "Our DFT code, r²SCAN DFPT Γ-point phonons, permittivity and Born charges with their ground state (4 atoms, 256 k-points, 1,372-point k-mesh for the density and further k-points of its own for the field's response): 25 s on 16 vCPUs (AMD EPYC).", "pydefect, finite-size charge corrections, 8 runs: 2 to 4 s each on 4 vCPUs (AMD EPYC), summing to 24 s.", "Its runs, timed or not, include those on the perfect crystal, and the semilocal search for the defect's structures."]}}